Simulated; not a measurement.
{"case": "As in place of Si at the interface of Al(001) on Si(001)", "method": "The results below are calculated by density functional theory, and not measured. Each follows the name of its functional. The learned potential PET-MAD relaxed 178 starting structures. From its lowest and displacements of the best, r²SCAN in our DFT code (PAW, 500 eV, Gaussian smearing of 0.1 eV) relaxed 19 to 0.02 eV/Å on a shifted 3×3 k-mesh, and gave the listed sites' values on 6×6. The slab has a dipole correction. Its two ends are held, at the distance that PET-MAD's relaxation or else the clean cell gave, unless r²SCAN's stress across it was over 0.3 GPa and so reset that. HSE06, also in our DFT code, ran on the whole cell at r²SCAN's structures. Its value is its difference from r²SCAN on 4×4, added to r²SCAN's. Taking that on 3×3 instead moves the energies and shifts that are given by up to 0.01 eV. For 3 of HSE06's sites our DFT code warned that a state with a gap or unpaired electrons might lie lower, which wasn't pursued. Band edges are the bulk crystal's in the same functional, placed in the cell by the potential at its atoms. For the lower density, only each region's lowest site, and any undistorted rival of a distorted one, were relaxed again by r²SCAN in a wider cell, with spin where they had it and values on 2×2. The meshes leave a change of under about 0.03 eV between the densities unresolved. A site has spin only where a moment is given. Nothing has spin–orbit coupling.", "check_against_measurements": "This method failed its check against measurements: r²SCAN missed 14 segregation and partition energies at silicides and germanides by 0.46 eV (root mean square), against 0.28 eV for guessing zero, though nearly all of those rest on one study each and about half weren't at equilibrium. Its shifts at the lowest site missed 22 measured changes in the effective barrier, mostly at unknown densities of dopant, by 0.26 eV, against 0.29 eV for guessing no change, and had the right sign for only 11 of the 15 that were 0.1 eV or more. No measurement tested the segregation energy from the semiconductor's interior, which site is lowest, the barriers themselves, or any value in HSE06 or at the lower density.", "numerical_checks": "In 24 cases at contacts, r²SCAN single points in VASP came within 0.08 eV of our DFT code's for one segregation energy each and any shift, and a finer k-mesh moved those by up to 0.04 eV. A longer search found no lower site for that energy but for a form of Se in Si that only a dense sheet can take. A slab thinner by a fifth moved four dopants' energies at one contact by up to 0.07 eV from the semiconductor's interior and 0.13 eV from the metal's.", "limits": "This is one ordered interface at 0 K, with one dopant atom in each cell. It has no steps, dislocations, vacancies, clusters or second phases, which can dominate a real sample, and nothing tests whether so much of the dopant would dissolve.", "interface": "Calculated figures here are r²SCAN's, unless another method is named. Al (fcc, space group Fm-3m, with a = 3.99 Å before straining) is laid with its (001) face on Si(001), and its [1 0 0] direction along the semiconductor's [1 1 0]. The semiconductor has r²SCAN's own lattice, and the contact is strained to fit it, by −3.6% both along that direction and across it. That leaves it under a mean compression of 4.2 GPa, which a relaxed film lacks. That stress raises a dopant's energy inside the contact by about 0.13 eV for each 5 Å³ that it adds, and does the opposite for one that shrinks the crystal. This orientation was picked because it fits a small cell, and needn't be the one in which a real film grows. The Si ends in a plane of 4 Si. The next plane has 4 Al, and the one over it 8 Al. The bonds from the semiconductor to the contact, up to 1.2 times the sum of the covalent radii, are 8 Si–Al of 2.47 Å. The slab has 28 Å of the semiconductor under 14 Å of the contact. The contact's far face is held on the strained crystal's sites, and is bare. Hydrogen closes every bond of the semiconductor's far face. The learned potential PET-MAD searched over where the contact begins and how the two lie, with single atoms of Al added or removed, and r²SCAN relaxed 10 of its lowest structures. The lowest of those was taken. Short anneals with that potential then found no lower arrangement of the same atoms. The search may have missed a lower structure, and kept only abrupt ones, so any mixing or further reaction of the two crystals is left out. The structure wasn't compared with a measured one.", "definitions": "The segregation energy is that of the cell with As on the lowest site found at the interface, less that with it on the lowest found in one side's interior, both in place of Si. It is negative where the dopant prefers the interface, which reaches from about 3.7 Å under the boundary to 3.8 Å over it. The boundary is the height at which Si, below, meets Al. The energies in sites count from that lowest site at the interface. Every cell is neutral and has one dopant, so in an interior too the dopants form a sheet. Its carriers can pass to the other side, 1 to 2 nm away, so that reference isn't a bulk crystal's at a set Fermi level. The shift is the doped cell's barrier for electrons less the clean cell's, from the electrostatic potential at the deep atoms of each side, so that it includes any band bending in the first 1 to 2 nm. The barrier for holes changes by as much the other way. A barrier lies between the Fermi level and a band edge of bulk Si, and is negative where the Fermi level is in that band. As was also tried in place of Al or as an interstitial, with DFT only where the potential put that near the lowest. Sites that replace different atoms are compared at the chemical potentials that the crystals Si and Al set.", "warnings": ["Some of these results are doubtful; see the notes after them."], "dopant_density_in_1e14_per_cm2": 1.69, "segregation_energy_eV": {"from the interior of Si": {"r2SCAN": -1.39, "HSE06": -1.5}}, "electron_barrier_shift_eV": {"r2SCAN": -0.1, "HSE06": -0.14}, "lowest_site_at_the_interface": {"relaxed_in": "r2SCAN", "place": "the first atomic layer of Si", "sort": "in place of Si", "height_over_the_boundary_A": -0.8, "neighbours": "2 Si at 2.41 Å and 2 Al at 2.49 Å", "replaces_atom": 81}, "barriers_eV": {"r2SCAN": {"clean": {"for electrons": 0.63, "for holes": 0.15}, "doped": {"for electrons": 0.53, "for holes": 0.25}}, "HSE06": {"clean": {"for electrons": 0.87, "for holes": 0.28}, "doped": {"for electrons": 0.73, "for holes": 0.42}}}, "at_a_lower_density_in_r2SCAN": {"dopant_density_in_1e14_per_cm2": 0.42, "segregation_energy_eV": {"from the interior of Si": -1.15}, "electron_barrier_shift_eV": -0.02, "neighbours_at_the_interface": "2 Si at 2.40 Å and 2 Al at 2.48 Å"}, "over_all_sorts_of_site_in_r2SCAN": {"lowest_sort": {"at the interface": "in place of Si", "inside Si": "in place of Si", "inside Al": "in place of Al"}, "segregation_energy_eV": {"from the interior of Si": -1.39, "from the interior of Al": -1.49}, "electron_barrier_shift_eV": -0.1}, "sites": [{"relaxed_in": "r2SCAN", "place": "the interior of Si", "sort": "in place of Si", "height_over_the_boundary_A": -15.7, "neighbours": "4 Si at 2.44 Å", "replaces_atom": 43, "counts_as_the_interface": false, "energy_eV": {"r2SCAN": 1.39, "HSE06": 1.5}, "raises_the_upper_ends_levels_against_the_lowers_by_eV": {"r2SCAN": 0.73}}, {"relaxed_in": "r2SCAN", "place": "the sixth atomic layer of Si", "sort": "in place of Si", "height_over_the_boundary_A": -7.6, "neighbours": "4 Si at 2.43 Å", "replaces_atom": 49, "counts_as_the_interface": false, "energy_eV": {"r2SCAN": 1.18}, "raises_the_upper_ends_levels_against_the_lowers_by_eV": {"r2SCAN": 0.67}}, {"relaxed_in": "r2SCAN", "place": "the third atomic layer of Si", "sort": "in place of Si", "height_over_the_boundary_A": -3.5, "neighbours": "4 Si at 2.42 to 2.43 Å", "replaces_atom": 79, "counts_as_the_interface": true, "energy_eV": {"r2SCAN": 0.83, "HSE06": 0.81}, "electron_barrier_shift_eV": {"r2SCAN": -0.53, "HSE06": -0.64}}, {"relaxed_in": "r2SCAN", "place": "the second atomic layer of Si", "sort": "in place of Si", "height_over_the_boundary_A": -2.2, "neighbours": "4 Si at 2.42 to 2.43 Å", "replaces_atom": 80, "counts_as_the_interface": true, "energy_eV": {"r2SCAN": 0.77}, "electron_barrier_shift_eV": {"r2SCAN": -0.34}}, {"relaxed_in": "r2SCAN", "place": "the first atomic layer of Si", "sort": "in place of Si", "height_over_the_boundary_A": -0.8, "neighbours": "2 Si at 2.41 Å and 2 Al at 2.49 Å", "replaces_atom": 81, "counts_as_the_interface": true, "energy_eV": {"r2SCAN": 0.0, "HSE06": 0.0}, "electron_barrier_shift_eV": {"r2SCAN": -0.1, "HSE06": -0.14}}, {"relaxed_in": "r2SCAN", "place": "the interior of Al", "sort": "in place of Al", "height_over_the_boundary_A": 6.6, "neighbours": "12 Al at 2.73 to 3.05 Å", "replaces_atom": 122, "counts_as_the_interface": false, "energy_eV": {"r2SCAN": 1.49}}, {"relaxed_in": "r2SCAN", "place": "the interior of Al", "sort": "in place of Al", "height_over_the_boundary_A": 8.9, "neighbours": "12 Al at 2.72 to 2.91 Å", "replaces_atom": 118, "counts_as_the_interface": false, "energy_eV": {"r2SCAN": 1.53}}], "change_in_an_electrons_potential_energy": {"about": "In r²SCAN, with the dopant on that lowest site: the median over the other atoms in slices of 4 Å, against the deep atoms of Si.", "height_over_the_boundary_A": [-29, -25, -21, -18, -15, -11, -6, -2, 2, 6, 10, 14], "eV": [0.0, 0.0, 0.0, 0.0, 0.0, 0.0, -0.01, -0.01, 0.09, 0.1, 0.11, 0.11]}, "structures": {"about": "Cartesian positions in Å, both relaxed in r²SCAN. The doped one has the lowest site at the interface, and began from PET-MAD's relaxed structure. Atoms count from 1.", "cell": [[7.6993, 0.0, 0.0], [0.0, 7.6993, 0.0], [0.0, 0.0, 58.7949]], "boundary_z": 37.15, "held_atoms": [1, 2, 9, 10, 17, 18, 25, 26, 33, 34, 35, 36, 37, 38, 39, 40, 120, 121, 125, 126, 130, 131, 135, 136, 140, 141, 145, 146, 150, 151, 155, 156], "clean": ["Si 3.554 3.855 7.652", "Si 3.903 5.779 8.937", "Si 5.823 1.931 10.297", "Si 5.786 3.855 11.657", "Si 0.012 0.006 13.018", "Si 0.014 1.931 14.380", "Si 1.939 5.780 15.741", "Si 1.939 0.006 17.103", "Si 3.555 0.004 7.651", "Si 3.902 1.929 8.937", "Si 5.823 5.780 10.297", "Si 5.786 0.006 11.657", "Si 0.012 3.856 13.018", "Si 0.014 5.780 14.379", "Si 1.939 1.931 15.741", "Si 1.939 3.855 17.103", "Si 7.404 3.855 7.652", "Si 0.053 5.780 8.937", "Si 1.974 1.931 10.297", "Si 1.937 3.856 11.657", "Si 3.861 0.006 13.018", "Si 3.864 1.931 14.380", "Si 5.789 5.780 15.741", "Si 5.788 0.006 17.103", "Si 7.404 0.006 7.652", "Si 0.053 1.931 8.937", "Si 1.973 5.780 10.297", "Si 1.936 0.006 11.657", "Si 3.861 3.856 13.018", "Si 3.864 5.780 14.380", "Si 5.789 1.931 15.741", "Si 5.788 3.856 17.103", "H 2.081 3.857 7.451", "H 4.120 3.857 6.278", "H 2.081 0.005 7.449", "H 4.121 0.006 6.278", "H 0.270 3.855 6.278", "H 5.930 3.857 7.451", "H 5.930 0.009 7.452", "H 0.269 0.007 6.278", "Si 3.864 3.855 18.464", "Si 3.864 5.780 19.826", "Si 5.788 1.931 21.188", "Si 5.788 3.856 22.549", "Si 0.014 0.006 23.911", "Si 0.014 1.931 25.272", "Si 1.939 5.780 26.633", "Si 1.939 0.006 27.994", "Si 3.863 3.856 29.355", "Si 3.864 0.006 18.464", "Si 3.864 1.931 19.826", "Si 5.788 5.781 21.188", "Si 5.788 0.006 22.549", "Si 0.014 3.856 23.911", "Si 0.014 5.781 25.272", "Si 1.939 1.931 26.633", "Si 1.939 3.856 27.994", "Si 3.863 0.006 29.355", "Si 0.014 3.856 18.464", "Si 0.014 5.780 19.826", "Si 1.939 1.931 21.188", "Si 1.939 3.856 22.549", "Si 3.863 0.006 23.911", "Si 3.863 1.931 25.272", "Si 5.788 5.780 26.633", "Si 5.788 0.006 27.994", "Si 0.014 3.856 29.355", "Si 0.014 0.006 18.464", "Si 0.014 1.931 19.826", "Si 1.939 5.780 21.188", "Si 1.939 0.006 22.549", "Si 3.863 3.856 23.911", "Si 3.863 5.781 25.272", "Si 5.788 1.931 26.633", "Si 5.788 3.856 27.994", "Si 0.014 0.006 29.355", "Si 3.863 5.781 30.716", "Si 5.788 1.931 32.077", "Si 5.788 3.856 33.435", "Si 0.014 0.006 34.800", "Si 0.014 1.931 36.151", "Si 3.863 1.931 30.716", "Si 5.788 5.781 32.077", "Si 5.788 0.006 33.435", "Si 0.014 3.856 34.800", "Si 0.014 5.781 36.151", "Al 5.788 1.931 37.675", "Al 3.863 1.932 39.678", "Al 1.939 1.932 41.800", "Al 1.939 0.007 39.633", "Al 0.014 0.007 41.748", "Al 5.788 5.781 37.675", "Al 3.863 5.781 39.678", "Al 1.939 5.781 41.800", "Al 1.938 3.856 39.633", "Al 0.014 3.856 41.748", "Si 0.014 5.780 30.716", "Si 1.939 1.931 32.077", "Si 1.939 3.856 33.435", "Si 3.863 0.006 34.800", "Si 3.863 1.931 36.151", "Si 0.014 1.931 30.716", "Si 1.939 5.781 32.077", "Si 1.939 0.006 33.435", "Si 3.863 3.856 34.800", "Si 3.863 5.781 36.151", "Al 1.938 1.931 37.675", "Al 0.014 1.931 39.678", "Al 5.788 1.932 41.800", "Al 5.788 0.007 39.633", "Al 3.863 0.007 41.748", "Al 1.938 5.781 37.675", "Al 0.014 5.781 39.678", "Al 5.788 5.781 41.800", "Al 5.788 3.856 39.633", "Al 3.863 3.856 41.748", "Al 3.863 1.932 43.918", "Al 1.938 1.932 45.996", "Al 0.014 1.932 48.090", "Al 5.788 1.932 50.223", "Al 3.859 1.932 52.295", "Al 1.939 0.007 43.880", "Al 0.014 0.007 45.993", "Al 5.788 0.007 48.079", "Al 3.863 0.007 50.223", "Al 1.935 0.007 52.295", "Al 3.863 5.781 43.918", "Al 1.938 5.781 45.996", "Al 0.014 5.781 48.090", "Al 5.788 5.782 50.223", "Al 3.859 5.782 52.295", "Al 1.939 3.857 43.880", "Al 0.014 3.857 45.993", "Al 5.788 3.857 48.079", "Al 3.863 3.857 50.223", "Al 1.935 3.857 52.295", "Al 0.014 1.932 43.918", "Al 5.788 1.932 45.996", "Al 3.863 1.932 48.090", "Al 1.938 1.932 50.223", "Al 0.010 1.932 52.295", "Al 5.788 0.007 43.880", "Al 3.863 0.007 45.993", "Al 1.939 0.007 48.079", "Al 0.013 0.007 50.223", "Al 5.784 0.007 52.295", "Al 0.014 5.781 43.918", "Al 5.788 5.781 45.996", "Al 3.863 5.781 48.090", "Al 1.938 5.782 50.223", "Al 0.010 5.782 52.295", "Al 5.788 3.857 43.880", "Al 3.863 3.857 45.993", "Al 1.939 3.857 48.079", "Al 0.013 3.857 50.223", "Al 5.784 3.857 52.295"], "doped": ["Si 3.554 3.855 7.590", "Si 3.903 5.779 8.875", "Si 5.823 1.931 10.236", "Si 5.787 3.856 11.597", "Si 0.012 0.006 12.959", "Si 0.015 1.931 14.322", "Si 1.940 5.781 15.684", "Si 1.940 0.006 17.047", "Si 3.555 0.004 7.589", "Si 3.902 1.929 8.875", "Si 5.823 5.780 10.236", "Si 5.787 0.006 11.597", "Si 0.012 3.856 12.959", "Si 0.015 5.781 14.322", "Si 1.940 1.931 15.684", "Si 1.940 3.856 17.047", "Si 7.404 3.855 7.590", "Si 0.053 5.780 8.875", "Si 1.973 1.931 10.236", "Si 1.937 3.856 11.597", "Si 3.862 0.006 12.959", "Si 3.865 1.931 14.322", "Si 5.789 5.781 15.684", "Si 5.790 0.007 17.047", "Si 7.404 0.006 7.590", "Si 0.053 1.931 8.875", "Si 1.974 5.781 10.236", "Si 1.937 0.006 11.597", "Si 3.862 3.856 12.959", "Si 3.865 5.781 14.322", "Si 5.789 1.931 15.684", "Si 5.789 3.856 17.047", "H 2.081 3.857 7.389", "H 4.120 3.857 6.216", "H 2.081 0.005 7.387", "H 4.121 0.006 6.216", "H 0.270 3.855 6.216", "H 5.930 3.857 7.388", "H 5.930 0.009 7.390", "H 0.269 0.007 6.216", "Si 3.865 3.856 18.410", "Si 3.865 5.781 19.773", "Si 5.790 1.931 21.135", "Si 5.791 3.856 22.498", "Si 0.016 0.007 23.861", "Si 0.016 1.931 25.224", "Si 1.941 5.781 26.586", "Si 1.941 0.006 27.949", "Si 3.866 3.857 29.312", "Si 3.865 0.007 18.410", "Si 3.865 1.931 19.772", "Si 5.790 5.781 21.135", "Si 5.791 0.007 22.498", "Si 0.016 3.856 23.861", "Si 0.016 5.781 25.223", "Si 1.941 1.932 26.587", "Si 1.941 3.857 27.950", "Si 3.866 0.005 29.311", "Si 0.015 3.856 18.410", "Si 0.016 5.781 19.772", "Si 1.940 1.931 21.135", "Si 1.941 3.856 22.498", "Si 3.866 0.007 23.861", "Si 3.866 1.932 25.224", "Si 5.791 5.781 26.586", "Si 5.791 0.006 27.949", "Si 0.016 3.857 29.313", "Si 0.015 0.006 18.410", "Si 0.016 1.931 19.772", "Si 1.940 5.781 21.135", "Si 1.941 0.007 22.498", "Si 3.866 3.856 23.861", "Si 3.866 5.781 25.223", "Si 5.791 1.932 26.587", "Si 5.791 3.857 27.950", "Si 0.016 0.005 29.313", "Si 3.866 5.781 30.676", "Si 5.791 1.931 32.035", "Si 5.772 3.853 33.399", "Si 0.016 -0.040 34.729", "As 0.015 1.932 36.111", "Si 3.866 1.931 30.672", "Si 5.791 5.782 32.042", "Si 5.772 0.011 33.400", "Si 0.016 3.903 34.728", "Si 0.015 5.781 36.165", "Al 5.776 1.933 37.668", "Al 3.864 1.932 39.749", "Al 1.941 1.932 41.801", "Al 1.939 0.006 39.620", "Al 0.014 0.005 41.737", "Al 5.772 5.780 37.669", "Al 3.864 5.781 39.702", "Al 1.934 5.782 41.801", "Al 1.939 3.858 39.622", "Al 0.014 3.859 41.738", "Si 0.016 5.781 30.678", "Si 1.941 1.931 32.034", "Si 1.959 3.852 33.399", "Si 3.866 0.013 34.789", "Si 3.864 1.933 36.153", "Si 0.016 1.931 30.673", "Si 1.941 5.781 32.042", "Si 1.960 0.011 33.400", "Si 3.866 3.852 34.788", "Si 3.865 5.781 36.130", "Al 1.952 1.934 37.669", "Al 0.014 1.932 39.707", "Al 5.787 1.932 41.801", "Al 5.788 0.006 39.621", "Al 3.864 -0.004 41.765", "Al 1.957 5.779 37.669", "Al 0.014 5.782 39.672", "Al 5.794 5.782 41.801", "Al 5.788 3.858 39.622", "Al 3.864 3.868 41.766", "Al 3.864 1.932 43.928", "Al 1.937 1.932 45.998", "Al 0.014 1.932 48.089", "Al 5.788 1.932 50.223", "Al 3.859 1.932 52.295", "Al 1.938 0.007 43.881", "Al 0.014 0.006 45.990", "Al 5.788 0.007 48.080", "Al 3.863 0.007 50.223", "Al 1.935 0.007 52.295", "Al 3.864 5.782 43.926", "Al 1.938 5.782 45.995", "Al 0.014 5.782 48.090", "Al 5.788 5.782 50.223", "Al 3.859 5.782 52.295", "Al 1.938 3.857 43.882", "Al 0.014 3.858 45.991", "Al 5.788 3.858 48.080", "Al 3.863 3.857 50.223", "Al 1.935 3.857 52.295", "Al 0.014 1.932 43.919", "Al 5.790 1.932 45.998", "Al 3.863 1.932 48.090", "Al 1.938 1.932 50.223", "Al 0.010 1.932 52.295", "Al 5.790 0.007 43.881", "Al 3.863 0.007 45.998", "Al 1.939 0.007 48.080", "Al 0.013 0.007 50.223", "Al 5.784 0.007 52.295", "Al 0.014 5.782 43.911", "Al 5.789 5.782 45.995", "Al 3.863 5.782 48.089", "Al 1.938 5.782 50.223", "Al 0.010 5.782 52.295", "Al 5.790 3.857 43.882", "Al 3.863 3.857 45.999", "Al 1.939 3.858 48.080", "Al 0.013 3.857 50.223", "Al 5.784 3.857 52.295"]}, "notes_on_the_results": {"warnings": ["In r²SCAN the fit leaves Al under a mean pressure of 4.2 GPa, which can move a misfitting dopant's energy there by tenths of an eV from a relaxed film's.", "In r²SCAN a site about halfway to the interior of Si differs from the like site there by −0.21 eV, so that reference depends on its depth or its neighbours.", "In r²SCAN the segregation energy from Si changes by +0.24 eV at the lower density, so the main value isn't a lone dopant's."]}, "run_times": ["r²SCAN relaxation in our DFT code, 23 runs (156 atoms): 57 to 208 s each on 16 vCPUs (AMD EPYC).", "search of the dopant's sites with the learned potential PET-MAD (156 atoms): 354 s on 16 vCPUs (Intel Xeon).", "r²SCAN single point in our DFT code, 21 runs (1 to 156 atoms): 3 to 334 s each on 16 vCPUs (AMD EPYC).", "HSE06 single point in our DFT code, 7 runs (156 atoms): 189 to 314 s each on 32 vCPUs (AMD EPYC).", "HSE06 single point in our DFT code (156 atoms): 255 s on 16 vCPUs (AMD EPYC).", "r²SCAN relaxation in our DFT code, 7 runs (624 atoms): 499 to 1,135 s each on 60 vCPUs (AMD EPYC, Intel Xeon).", "r²SCAN single point in our DFT code, 3 runs (624 atoms): 280 to 522 s each on 32 vCPUs (AMD EPYC).", "r²SCAN band edges of a bulk crystal in our DFT code, 2 runs (2 atoms): 5 s each on 16 vCPUs (AMD EPYC).", "HSE06 band edges of a bulk crystal in our DFT code (2 atoms): 7 s on 16 vCPUs (AMD EPYC)."]}